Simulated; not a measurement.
{"formula": "Sr2MnNbO6", "space_group": "C2/c", "property": "orbital make-up of the electronic states", "method": {"name": "r²SCAN+U (U = 1.7 eV on Mn), with Löwdin's projections of the states", "program": "our DFT code", "known_error": "In our tests on eleven compounds of Cr to Ni, VASP's U, which acts on other orbitals than our DFT code's, gave the d states 1 to 9 points more of the valence edge, in one made the lowest empty state another band's, and moved the d states' centre up by up to 0.4 eV and the anion's p down by up to 0.6 in the five where those were compared, while another choice of orbitals often changes a share by 10 to 60% of itself."}, "notes": ["Our DFT code projects the states on free atoms' orbitals, made orthogonal by Löwdin's method, and our own script averages over energy, so counts and shares are approximate.", "A shell's centre is the mean energy of the middle 80% of its filled states, over all its element's atoms, and its marks are the means around their 10% and 90% points. Its count includes its share of the bonds, so a formally empty shell has one too.", "What a shell has below the lowest energy that is counted, as in the 2s bands of N, O and F, is left out, so its count can be short.", "Energies are from the valence-band top, and states are counted down to −12 eV. A shell may have gaps between its marks, so its centre is a mean and needn't be a level. Weight in a distant band can pull a mark far out, and the centre too.", "The U lowers the filled states of the shell that it acts on and raises the empty ones, so these figures depend on its size.", "The shares of the highest filled and the lowest empty state are means over any states that are degenerate with them. Those within 0.3 eV can differ, since a flatter band nearby can outweigh that state.", "The rest of the states lies in shells that aren't named, such as most elements' outer s, or in no orbital, as between the atoms. Most metals' empty p shells aren't projected on, so their neighbours' counts and shares take in part of that weight.", "The empty d shell of Sr is projected on for the shares, and not for the counts.", "The d shell of Sr is wide enough to take in part of the neighbours' states, so its weight in the filled states can be too high.", "The remaining notes are on the crystal's structure and ground state.", "In our tests on oxides, the gap in r²SCAN with a U missed measured ones by 0.5 eV on average, and was about as often too wide as too narrow.", "r²SCAN+U can choose the wrong magnetic order, or give one to a crystal that really has none."], "caution": "The crystal's structure or ground state is in some doubt; see the notes after the results.", "structure": {"cell": {"a": 9.637, "b": 5.678, "c": 9.622, "beta": 107.59}, "sites": [["Sr", "8f", 0.1249, 0.2506, 0.6253], ["Mn", "4c", 0.25, 0.25, 0], ["Nb", "4e", 0, 0.2602, 0.25], ["O", "8f", 0.1049, 0.0307, 0.3872], ["O", "8f", 0.1144, 0.4778, 0.8832], ["O", "8f", 0.1519, 0.2729, 0.1484]], "relaxed_in": "r²SCAN+U (U = 1.7 eV on Mn)", "starting_structure": "a calculated one from the Materials Project"}, "values": {"filled_shells": {"Mn 3d": {"electrons_per_atom": 4.9, "centre_eV": -3.98, "lower_mark_eV": -5.9, "upper_mark_eV": -1.1}, "Nb 4d": {"electrons_per_atom": 2.6, "centre_eV": -4.89, "lower_mark_eV": -6.0, "upper_mark_eV": -3.3}, "O 2p": {"electrons_per_atom": 5.1, "centre_eV": -3.38, "lower_mark_eV": -5.6, "upper_mark_eV": -1.7}}, "shares_within_0.3_eV_of_the_valence_band_top_percent": {"O 2p": 49, "Mn 3d": 42, "Nb 4d": 3, "the rest": 6}, "shares_within_0.3_eV_of_the_conduction_band_bottom_percent": {"Mn 3d": 54, "O 2p": 30, "Nb 4d": 8, "Sr 4d": 1, "the rest": 9}, "shares_of_the_highest_filled_state_percent": {"O 2p": 52, "Mn 3d": 40, "Nb 4d": 2, "Sr 4d": 1, "the rest": 5}, "shares_of_the_lowest_empty_state_percent": {"Mn 3d": 55, "O 2p": 25, "Nb 4d": 10, "Sr 4d": 1, "the rest": 10}}, "ground_state": {"method": "r²SCAN+U", "program": "our DFT code", "energy_above_hull_meV_per_atom": 0, "magnetic_order": "antiferromagnetic"}, "notes_on_the_results": {"notes": ["The remaining notes are on the crystal's structure and ground state.", "The electrons with a U may settle in several states, and this is the lowest that a search found in this cell."]}, "run_times": {"this_property": ["Our DFT code, r²SCAN+U single point with density of states, 2 runs (40 atoms, 45 k-points, 360-point k-mesh for the density of states, spin-polarised): 6.4 to 21 min each on 16 vCPUs (Intel Xeon).", "Of these, the runs added for the analysis of the shells (methods run: r²SCAN+U) used 5.6 vCPU-hours.", "Of these, the runs added for the analysis of the band edges (methods run: r²SCAN+U) used 1.7 vCPU-hours.", "A calculation may also rest on runs that weren't added for it."]}}